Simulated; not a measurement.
{"formula": "BaLa2Sc2O7", "space_group": "P4_2/mnm", "property": "band gap under pressure", "method": {"name": "r²SCAN, from cells of slightly less and more volume with the shape and atoms relaxed, at 0 K", "program": "dft", "known_error": "In our tests of r²SCAN on nine mostly stiff crystals without moments, the gap's dE/d ln V was on average 1.0 eV from the measured one and its dE/dP 7 meV per GPa, though a soft crystal's error per GPa can be many times that."}, "notes": ["The remaining notes are on the crystal's structure and ground state.", "The gap in r²SCAN is typically 20 to 30% too narrow, by our tests."], "values": {"gap_slope_with_pressure_meV_per_GPa": 16.6, "gap_slope_with_log_volume_eV": -2.34, "least_direct_gap_slope_with_log_volume_eV": -1.94, "hydrostatic_bulk_modulus_GPa": 142}, "structure": {"cell": {"a": 5.824, "c": 20.665}, "sites": [["Ba", "4f", 0.2417, 0.2417, 0], ["La", "8j", 0.23, 0.23, 0.1836], ["Sc", "8j", 0.2443, 0.2443, 0.4007], ["O", "4e", 0, 0, 0.0941], ["O", "4e", 0, 0, 0.3759], ["O", "4g", 0.2814, 0.7186, 0], ["O", "8h", 0, 0.5, 0.11], ["O", "8j", 0.305, 0.305, 0.2921]], "relaxed_in": "r²SCAN", "starting_structure": "a calculated one from the Materials Project"}, "ground_state": {"method": "r²SCAN", "program": "dft", "energy_above_hull_meV_per_atom": 0, "band_gap_eV": 4.24, "magnetic_order": "none"}, "notes_on_the_results": {"notes": ["With 2% less and more volume (steps of 0.02 in ln V), and the shape and atoms relaxed, the pressure changes by +2.96 and −2.70 GPa, which is a bulk modulus of 142 GPa. Each 1% of volume changes a by 0.35% and c by 0.30%.", "The r²SCAN gap changes by +47 meV when squeezed and by −47 meV when stretched, so dE/d ln V is −2.34 eV and dE/dP is 16.6 meV per GPa.", "The least direct gap changes by +38 meV when squeezed and by −40 meV when stretched, so its dE/d ln V is −1.94 eV and its dE/dP is 13.7 meV per GPa."]}, "run_times": {"this_property": ["r²SCAN relaxation in a fixed cell, 5 runs (48 atoms, 64 k-points): from 27 s (1 step) to 77 s (6 steps) on 16 vCPUs (AMD EPYC), summing to 4.5 min.", "r²SCAN single point with band energies, 3 runs (48 atoms, 16 k-points, bands at 18 k-points): 21 to 24 s each on 16 vCPUs (AMD EPYC), summing to 66 s.", "Together these used 89 vCPU-minutes."]}}